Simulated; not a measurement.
{"series": "Exchange of hydroxide, oxide or water for C₂H₂O₄, to give M(VI) with 3 × oxalate, at a net charge of −2", "what_changes": "the element M", "about": "These values are gathered from the members' own records, and the series may have further members that aren't given here. A pair of members is compared in the methods that have both. The methods disagree on it if two put it in opposite orders, each by more than any stated margin, and it's otherwise too close to tell if one is within that margin. Signs are counted likewise. A percentage is null where the mean size is within the margin. Agreement between methods doesn't show that they're right.", "quantities": [{"quantity": "log₁₀ K of exchange, with 12 outer waters", "methods_and_checks": ["Single points in def2-TZVPD and SMD water, with any CCSD(T) in a local approximation (DLPNO) and near its basis limit, on B3LYP-D4's structures and vibrations of the lowest forms that a learned potential proposed, at 25 °C. Any CCSD(T) has ωB97M-V's outer waters. All methods share their arrangements, which scatter by about 6 kJ/mol a solute, so small differences between members may be chance. We found too few measured constants of this sort to check it. As a rough guide, this is the check of our binding constants. Against 553 binding constants that were measured, or follow from measured constants, ωB97M-V's values with 12 outer waters were 2.5 powers of ten off on average (50% of their mean size), with a mean error of +1.8."], "members": [{"member": "Mo", "note": "[MoO₂(C₂O₄)₂]²⁻ + C₂H₂O₄ ⇌ [MoO₂(C₂HO₄)₂(C₂O₄)]²⁻.", "ωB97M-V": -5.6, "PBE0-D3(BJ)": -5.1, "r²SCAN-D4": -6.0}, {"member": "W", "note": "[WO₂(C₂HO₄)(C₂O₄)(OH)]²⁻ + C₂H₂O₄ ⇌ [WO(C₂O₄)₃]²⁻ + 2 H₂O.", "ωB97M-V": -4.0, "PBE0-D3(BJ)": -5.6, "r²SCAN-D4": -4.4}], "agreement": {"margin": 0.5, "all methods": {"on_each_member's_sign": {"agree": 2, "disagree": 0}, "on_each_pair's_order": {"agree": 0, "disagree": 0, "too_close_to_tell": 1}}, "PBE0-D3(BJ) against ωB97M-V": {"on_each_member's_sign": {"agree": 2, "disagree": 0}, "on_each_pair's_order": {"agree": 0, "disagree": 0, "too_close_to_tell": 1}, "mean_difference": -0.55, "mean_absolute_difference_as_percent_of_the_mean_size": 21.9, "mean_absolute_difference_in_changes_between_members_as_percent_of_their_mean_size": 131.2}, "r²SCAN-D4 against ωB97M-V": {"on_each_member's_sign": {"agree": 2, "disagree": 0}, "on_each_pair's_order": {"agree": 1, "disagree": 0}, "mean_difference": -0.4, "mean_absolute_difference_as_percent_of_the_mean_size": 8.3, "mean_absolute_difference_in_changes_between_members_as_percent_of_their_mean_size": 0.0}}}, {"quantity": "log₁₀ K of exchange, with no outer waters", "methods_and_checks": ["Single points in def2-TZVPD and SMD water, with any CCSD(T) in a local approximation (DLPNO) and near its basis limit, on B3LYP-D4's structures and vibrations of the lowest forms that a learned potential proposed, at 25 °C. Each species' form was chosen by ωB97M-V, allowing for outer waters, and so needn't be its lowest without them, or in another method. We found too few measured constants of this sort to check it. As a rough guide, this is the check of our binding constants. Against 553 binding constants that were measured, or follow from measured constants, ωB97M-V's values with no outer waters were 9.3 powers of ten off on average (185% of their mean size), with a mean error of +9.3."]}, {"quantity": "the product's shortest bond from the centre to that ligand, in Å", "methods_and_checks": ["B3LYP-D4 in C-PCM water, with no outer waters. Each species' form was chosen by ωB97M-V, allowing for outer waters, and so needn't be its lowest without them, or in another method."], "members": [{"member": "Mo", "note": "In [MoO₂(C₂HO₄)₂(C₂O₄)]²⁻.", "B3LYP-D4": 1.997}, {"member": "W", "note": "In [WO(C₂O₄)₃]²⁻.", "B3LYP-D4": 2.042}]}]}